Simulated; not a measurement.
{"formula": "Y8Al", "space_group": "I4/mmm", "property": "relaxed structure and formation energy", "method": {"name": "r²SCAN", "program": "dft", "known_error": "On alloys and other crystals with few anions or none in our tests, it missed measured formation enthalpies by 0.05 eV per atom and volumes by 1.5% on average. Its competing phases and elements may have used any of our builds. Put on one zero, their energies agreed within 0.13 meV per atom in nine of ten, but about one magnetic run in fifty ended in another state."}, "notes": ["A learned potential took the relaxation's first steps, and DFT finished it. No distortion of lower symmetry was looked for, except any that an order of spins or orbitals brings, so the crystal may be unstable against one.", "The hull is built from a list of measured and predicted phases of these elements, in the same method. Most of those were relaxed by a learned potential and then loosely by DFT, which in a few left the potential's cell as it was.", "In our tests the cohesive energies of 22 transition metals missed by 0.4 eV per atom on average, and a compound carries its elements' errors in proportion.", "The states at the Fermi level are averaged over about 0.1 eV.", "A label such as Y1 counts that element's sites, in the structure's order.", "The formation energy is relative to hcp Y (ferromagnetic in r²SCAN, unlike the real metal; the moments lower that metal by about 40 meV per Y atom) and fcc Al.", "Our list of phases has no other structure of this formula, so none was compared."], "caution": "Some of these results are doubtful; see the notes after them.", "values": {"formation_energy_eV_per_atom": -0.004, "energy_above_hull_meV_per_atom": 108, "cohesive_energy_eV_per_atom": 4.07, "band_gap_eV": 0.0, "states_at_fermi_level_per_eV_per_atom": 1.06, "unenhanced_sommerfeld_coefficient_mJ_per_K2_per_mol_of_atoms": 2.51, "density_g_per_cm3": 4.38, "volume_Å3_per_atom": 31.12, "magnetic_order": "antiferromagnetic", "kind_of_order_is_decided_in_this_method": false, "net_moment_μB_per_formula_unit": 0.0, "dimensions_of_bonding": 3, "is_polar": false, "nearest_neighbours_Å": {"Y–Y": 3.41, "Y–Al": 3.42}, "neighbours": {"Y1": "10 Y at 3.41 to 3.69 Å and 2 Al at 3.42 Å [cuboctahedron]", "Y2": "11 Y at 3.49 to 3.68 Å and 1 Al at 3.56 Å [cuboctahedron]", "Al": "12 Y (8 at 3.42 and 4 at 3.56 Å) [cuboctahedron]"}, "lowest_mixture_of_other_formulas": [{"formula": "Y", "share_of_atoms": 0.667}, {"formula": "Y2Al", "space_group": "Pnma", "share_of_atoms": 0.333, "formation_energy_eV_per_atom": -0.336, "structure_is_from": "the Materials Project"}], "energy_above_that_mixture_meV_per_atom": 108}, "structure": {"cell": {"a": 10.766, "c": 4.832}, "sites": [["Y", "8h", 0.3414, 0.3414, 0], ["Y", "8i", 0.3307, 0, 0], ["Al", "2a", 0, 0, 0]], "relaxed_in": "r²SCAN", "before_relaxation": {"source": "a calculated one from the Alexandria database", "space_group": "I4/mmm", "cell": {"a": 10.617, "c": 4.839}, "sites": [["Y", "8h", 0.3419, 0.3419, 0], ["Y", "8i", 0.3323, 0, 0], ["Al", "2a", 0, 0, 0]]}}, "notes_on_the_results": {"notes": ["The magnetic order is undecided, since the lowest states are too close to rank with confidence. DFT often gives a metal weak moments that the real one lacks, so this one's may not be real.", "In its magnetic order, a distortion strains the crystal by up to 0.2% and shifts atoms by up to 0.01 Å, which is averaged out in the structure that is given."]}, "run_times": {"relaxation_and_ground_state": ["The learned potential PET-MAD, first guess at the structure, which DFT may not use (9 atoms): 14 s on 4 vCPUs (AMD EPYC).", "r²SCAN single point, 8 runs (9 atoms): from 7 s (45 k-points, spin-polarised) to 53 s (160 k-points, spin-polarised, light settings) on 4 vCPUs (AMD EPYC), summing to 4.1 min.", "r²SCAN single point, 9 runs (spin-polarised): from 15 s (18 atoms, 80 k-points, light settings) to 1.8 min (36 atoms, 48 k-points, light settings) on 16 vCPUs (AMD EPYC), summing to 6.6 min.", "r²SCAN relaxation, 2 runs (spin-polarised): 56 s (9 atoms, 160 k-points, 12 steps) and 85 s (18 atoms, 72 k-points, 4 steps) on 16 vCPUs (AMD EPYC).", "r²SCAN single point, 2 runs (18 atoms, spin-polarised, light settings): 29 s (80 k-points) and 2.4 min (96 k-points) on 16 vCPUs (AMD EPYC).", "r²SCAN single point with band energies (18 atoms, 180 k-points, bands at 117 k-points, spin-polarised): 1.7 min on 16 vCPUs (AMD EPYC).", "Together these used 3.9 vCPU-hours."]}}